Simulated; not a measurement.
{"formula": "CuAuSe3S", "space_group": "P2_1/m", "property": "refractive index and optical absorption", "method": {"name": "r²SCAN by independent particles, moved to HSE06's gap, without excitons, local fields, phonons or spin–orbit coupling", "program": "dft", "known_error": "In our tests on 54 crystals with direct gaps over 1.2 eV, it missed the refractive index measured below the gap by 3% on average, while Abbe numbers were about a quarter too high, and absorption near the edge was often only half the measured."}, "notes": ["Local fields, which are strong in a molecule or a molecular ion, would lower the index most along its bonds, and can halve the birefringence. If p, d or f levels of Au form a band edge, spin–orbit coupling mixes them, which can brighten a weak or forbidden transition, though not one that parity forbids, and can shrink the spread between polarisations.", "The onsets share the error of HSE06's gap. In our tests on 80 compounds of Cu or Ag, HSE06 missed the measured gap by 0.35 eV on average, and was usually too narrow.", "Coordinates of k are in the reciprocal axes of the conventional cell.", "The remaining notes are on the crystal's structure and ground state.", "r²SCAN puts Cu's and Ag's filled d levels too high, so such a compound's gap is typically 0.6 to 1.1 eV too narrow, and can close."], "structure": {"cell": {"a": 4.403, "b": 7.392, "c": 8.01, "beta": 91.3}, "sites": [["Cu", "2e", 0.4848, 0.25, 0.3304], ["Au", "2a", 0, 0, 0], ["Se", "2e", 0.5626, 0.25, 0.6335], ["Se", "4f", 0.1092, 0.0027, 0.3067], ["S", "2e", 0.6851, 0.25, 0.07]], "relaxed_in": "r²SCAN", "starting_structure": "a calculated one, made by putting other elements into a structure from the Materials Project or the Crystallography Open Database and relaxing it with the learned potential PET-OMat"}, "values": {"refractive_index_at_long_wavelengths": 3.79, "electronic_permittivity": 14.4, "refractive_index_at_589_nm": 3.96, "refractive_index_at_589_nm_by_polarisation": {"at 39° from a": 3.4, "at 38° from c": 4.4, "along b": 4.1}, "birefringence_at_long_wavelengths": 0.757, "birefringence_at_589_nm": 1.0, "abbe_number": null, "onset_of_direct_absorption_at_1_per_μm_eV": 1.27, "onset_above_band_gap_eV": 0.74, "onset_of_direct_absorption_at_10_per_μm_eV": 1.59, "direct_absorption_at_589_nm_per_μm": 57, "efficiency_of_an_ideal_solar_cell_0.5_μm_thick_by_direct_absorption_percent": 9.3}, "ground_state": {"method": "r²SCAN", "program": "dft", "energy_above_hull_meV_per_atom": 28, "magnetic_order": "none"}, "notes_on_the_results": {"notes": ["Every transition is moved up by 0.50 eV, which makes the least direct gap 1.13 eV, as in HSE06. The band gap in HSE06 is 0.53 eV, and without phonons nothing is absorbed between the two.", "The transition across r²SCAN's least direct gap, at a point near k = (0, 0.11, 0), is weak: its Kane energy 2|p|²/m is 0.11 eV, as a mean over polarisations. The first transition at that point whose mean Kane energy is 1 eV or more lies 0.90 eV higher.", "Some polarisation reaches 1 per μm at 1.16 eV, and at 1.36 eV all of them do, a spread of 0.20 eV. The first polarisation lies along a and the last along b, 90° apart.", "Up to 8 eV, the mean ε₂, smoothed, has peaks of 21 at 2.0 eV and 8.1 at 4.8 eV.", "Light of 589 nm lies above the direct gap, so the index there is the real part of a complex one, which we haven't tested and which can change fast with the wavelength. The mean index doesn't rise from 656 nm to 486, where it is 4.99 and 3.56, so it has no Abbe number.", "Sunlight (AM1.5G) offers 65.7 mA/cm² above the band gap of 0.53 eV, of which a film 500 nm thick on a mirror, with no reflection at its front, absorbs 39.2 by direct transitions. With only the radiative loss of a perfect absorber with that gap, a film's efficiency would be 9.3%. With so indirect a gap a real film also absorbs with a phonon's help, as silicon does, and could be far more efficient."]}, "run_times": {"this_property": ["HSE06 single point with band energies (12 atoms, 72 k-points, bands at 8 k-points): 47 s on 16 vCPUs (AMD EPYC).", "HSE06 single point (12 atoms, 72 k-points): 2.6 min on 16 vCPUs (AMD EPYC).", "r²SCAN single point with independent-particle optics, 2 runs (12 atoms, 128 k-points): 37 s (1 k-point for the optics, 18 empty bands) and 20 min (50 empty bands) on 4 vCPUs (AMD EPYC).", "Together these used 2.3 vCPU-hours."]}}